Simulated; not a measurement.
{"formula": "MgSeO4", "space_group": "Pnma", "property": "point defect", "of": {"defect": "interstitial O"}, "method": {"name": "r²SCAN supercell at one k-point, searched from several starting structures in PBEsol, corrected for its size, and set against HSE06's band edges", "program": "VASP 6.6.1, with our DFT code for the band edges and the permittivity, and pydefect 0.10.1 for the correction"}, "notes": ["Charges from +2 to −2 were calculated, in a supercell of 96 atoms whose images lie 11.3 Å apart. There, at one mean-value k-point, away from Γ, VASP relaxed 18 defect structures with PBEsol, and then, with r²SCAN, the best at each charge that the defect held. A relaxation stops, often at its first step in the second functional, once it is predicted to gain under 4 meV more in the first or 8 meV in the second, and that gain is counted. One that runs out of steps may have up to 50 meV left. The size correction (after Kumagai and Oba) uses a static permittivity of 7.2 to 8.5 by axis.", "The remaining notes are on the crystal's structure and ground state.", "The gap in r²SCAN is typically 20 to 30% too narrow, by our tests."], "caution": "Some of these results are doubtful; see the notes after them.", "structure": {"cell": {"a": 9.035, "b": 6.712, "c": 4.918}, "sites": [["Mg", "4a", 0, 0, 0], ["Se", "4c", 0.1808, 0.25, 0.4756], ["O", "4c", 0.1219, 0.25, 0.7941], ["O", "4c", 0.3644, 0.25, 0.4444], ["O", "8d", 0.1247, 0.0467, 0.3281]], "relaxed_in": "r²SCAN", "starting_structure": "a calculated one from the Materials Project"}, "values": {"host_band_gap_eV": 5.63, "stable_charges": [2, 1, 0, -2], "transition_levels": [{"charges": "+2/+1", "above_valence_band_eV": 1.01, "below_conduction_band_eV": 4.61}, {"charges": "+1/0", "above_valence_band_eV": 1.62, "below_conduction_band_eV": 4.01}, {"charges": "0/-2", "above_valence_band_eV": 3.68, "below_conduction_band_eV": 1.94}], "formation_energy_with_fermi_level_at_valence_band_top_eV": {"+2": 0.03, "+1": 1.04, "0": 2.66, "-1": 6.61, "-2": 10.03}, "formation_energy_with_fermi_level_in_mid_gap_eV": 2.66, "growth_for_these_energies": {"chemical_potentials_from_elements_at_0_K_eV": {"O": -0.44}, "in_equilibrium_with": ["solid MgSeO₃ (structure by analogy)"]}, "unpaired_electrons": {"+2": 0, "+1": 1, "0": 0, "-2": 0}, "capture_of_a_carrier": {"charge_before": -2, "captures": "hole", "zero_phonon_line_eV": 3.42, "relaxation_energy_eV": 1.36, "mean_phonon_energy_meV": 45, "huang_rhys_factor": 29.9, "classical_barrier_to_nonradiative_capture_eV": 0.78, "emission_peak_if_radiative_eV": 2.06, "emission_width_at_300_K_eV": 0.7}}, "ground_state": {"method": "r²SCAN", "program": "our DFT code", "energy_above_hull_meV_per_atom": 0, "magnetic_order": "none"}, "notes_on_the_results": {"notes": ["Aligned by the mean electrostatic potential, HSE06's valence-band top lies 0.87 eV below r²SCAN's, and its conduction-band bottom 0.48 eV above r²SCAN's, whose gap is 4.27 eV with the supercell's settings. Unless it is said below, a deep level stays put while those edges move, so its depth changes by that edge's shift.", "The level (0/−2) takes more than one electron at once (negative U), and there the charge −1 lies 0.27 eV higher.", "At a charge of −2, it has 1 Se at 1.75 Å and 2 Mg at 2.04 Å. At a charge of 0, it has 1 O at 1.45 Å and 1 Se at 1.73 Å. At a charge of +1, with one unpaired electron and 83% of the atoms' spin on two O, it has 1 O at 1.32 Å. At a charge of +2, it has 2 O at 1.43 to 1.48 Å.", "By these energies the crystal can't form from O₂ at 1000 K and 1 bar (−1.10 eV for O), so the growth that needs the least of that gas is taken, whether or not it is the best. From its element at 0 K, whatever else that would form, it costs 0.44 eV less.", "At a charge of −2 the defect can capture a hole from the valence-band top, which frees 3.42 eV. The atoms then move, by 3.6 amu^½ Å in mass-weighted distance, and give 1.36 eV to phonons, so the emission peaks at 2.06 eV. Of that relaxation, 0.36 eV is the correction for the cell's size, mostly for the ions' polarisation beyond it. The motion and its forces are only those within the cell. By the forces that set off that motion, the phonons' mean energy is 45 meV, and so the Huang–Rhys factor is 30. That makes the band 0.58 eV wide at half its height in the cold, and 0.70 eV at 300 K. The two states' parabolas cross 0.78 eV up, which is the classical barrier to capture without light. Any error in HSE06's gap passes into these energies. This capture is at the level (−1/−2), 3.42 eV above the valence-band top and 2.21 eV below the conduction-band bottom. That isn't among the levels above, since the state at a charge of −1 misses being stable by 0.27 eV where it comes nearest. In that state, with one unpaired electron and 90% of the atoms' spin on two O, it has 1 Se at 1.79 Å, 1 Mg at 2.08 Å and 1 O at 2.08 Å. Stiff modes rule the phonons' mean energy, so the Huang–Rhys factor is a lower bound. The hole is taken from its band's edge, though by this method it first traps itself in this crystal, by 0.91 eV, which would lower the zero-phonon line by as much. In our tests in GaN, this method's emission peaks were 0.15 to 0.9 eV too low.", "With the Fermi level less than 0.61 eV below the conduction-band bottom its energy is below zero, so it would form until it had pushed the Fermi level back.", "By this method, the last hole at a charge of +2 is bound hardly more deeply, if at all, than one that traps itself in the perfect crystal, which gains 0.91 eV with its self-interaction avoided. So it may belong or pass to the host, and that charge may not be stable. Each charge's spin was chosen at a k-point that splits degenerate levels, and in PBEsol unless another came close there, so a higher one may be the true one. Only its likeliest places were calculated, so a lower one may have been missed. Only the nearest neighbours are listed, so longer bonds may be left out. HSE06 often makes so wide a gap too narrow, by a few tenths of an eV or, in the widest, by over 2 eV, so levels may lie further from one edge or both than is given, and one just inside the true gap may be missed. The edges' error also passes into the formation energies of charged states, and of those with a shallow or localised carrier.", "Another form of this crystal is 2 meV per atom lower, so this one may be unstable to a distortion that this supercell can't hold."], "on_the_method": {"known_error": "This sort of defect wasn't checked systematically, but donors' levels deeper than 0.1 eV were 0.4 eV from measured ones on average, and anion vacancies' 0.6 eV; formation energies were 0.5 eV off for Schottky and Frenkel pairs, nearly all in halides, and a like calculation of neutral oxygen vacancies was 0.8 eV off."}}, "run_times": {"this_property": ["Our DFT code, r²SCAN single point (24 atoms, 36 k-points): 13 s on 4 vCPUs (AMD EPYC).", "Our DFT code, HSE06 single point with band energies (24 atoms, 16 k-points, bands at 2 k-points): 80 s on 16 vCPUs (AMD EPYC).", "Our DFT code, r²SCAN single point with band energies (24 atoms, 90 k-points, bands at 4 k-points): 21 s on 4 vCPUs (AMD EPYC).", "Our DFT code, r²SCAN DFPT Γ-point phonons, permittivity and Born charges with their ground state (24 atoms, 36 k-points, further k-points of its own for the field's response): 57 s on 16 vCPUs (AMD EPYC).", "pydefect, finite-size charge corrections, 17 runs: 2 to 4 s each on 4 vCPUs (AMD EPYC), summing to 53 s.", "Its runs, timed or not, include those on the perfect crystal, and any on an element, but not those behind its hull of competing phases."]}}